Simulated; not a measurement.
{"material": "NbSi₂ on O-terminated diamond(111)", "family": "contacts to diamond", "design": {"semiconductor": "diamond", "face": "(111)", "contact": "NbSi2", "termination": "O"}, "name": "NbSi₂ on O-terminated diamond(111)", "semiconductor": "diamond", "semiconductor_face": "(111)", "contact": "NbSi2", "contact_structure": "CrSi₂ type", "contact_space_group": "P6_222", "spin": "none, so any magnetic order is left out", "terminating_element": "O", "segregated_element": null, "method": "Periodic cells of alternating semiconductor and contact, each with two interfaces and its own orientation of the contact, which takes the strain. The learned potential PET-MAD chose each cell's endings and arrangement. Our DFT code then relaxed all but the semiconductor's middle in r²SCAN (PAW, 480 eV). A barrier joins r²SCAN's Fermi level to the bulk's HSE06 band edges through the electrostatic potential in that middle, with spin–orbit coupling in the valence edge. It and the interface energy are means of the cell's two interfaces. The interface energy is against the bulk semiconductor and the strained contact, whose strain energy is the learned potential's, at the chemical potentials given, which are in the middle of any range that is left free, and against the pure element for any added atoms. That with no reservoir has each cell at the potentials that favour it least, of those that the two crystals allow. A relaxation has settled once its forces are under 0.12 eV/Å and the next step promises under 0.03 eV, or once they are under 0.35 eV/Å and two steps have gained under 0.03 eV.", "check_against_measurements": {"summary": "This method failed its comparison with measurements on such contacts. Against published hole barriers of 38 contacts on bare or terminated diamond, it was 0.62 eV off (root mean square), and 0.31 eV too high on average. The difference between two contacts or terminations was 0.66 eV off, which ties with the 0.67 eV of predicting none. Compounds and interface energies are unchecked. That comparison came before terminated faces were made to keep their order, and a rerun of most of those cases was no better. The calculated gap is 5.30 eV, against a measured 5.47 (as quoted by Baumann and Nemanich, Journal of Applied Physics 83, 2072, 1998). So these values are this method's, and aren't known to be a real contact's.", "properties": {}}, "notes": ["with one cell, the barrier is that of the arrangement found, and another search could give a different one", "the interface energy includes the added atoms' binding, against their own gas or crystal, so it can be negative", "every interface is clean and at 0 K; the search lets the outer 3 to 4 Å of each crystal mix, which for a reactive metal can take up most or all of the contact, as that may be only 11 Å thick", "the search is short and can miss the lowest arrangement, and the barriers have no image lowering or band bending", "the k-mesh is shifted to leave out the zone's centre, so states at a band's very edge aren't sampled; a negative barrier means that the Fermi level lies in the band, and its size is rough", "VASP supplied the band edges' small steps from the k-mesh to the true extrema, and the spin–orbit shift", "each face has one terminating atom for each of its outer atoms, and the search favoured arrangements that keep that layer on it under the contact"], "electron_barrier_eV": 2.81, "hole_barrier_eV": 2.48, "hse06_band_gap_eV": 5.3, "interface_energy_J_per_m2": -2.8, "interface_energy_with_no_reservoir_J_per_m2": -2.8, "values_are": "means over the cells", "cells_without_a_result": 0, "barrier_standard_error_eV": 0.52, "barrier_standard_error_is": "from the 0.52 eV by which such a contact's cells usually scatter", "chemical_potentials_against_the_elements_eV": {"C": 0.0, "Nb": -0.8, "Si": -0.4}, "cells": [{"contact_face": "(0001)", "contact_strains_percent": [5.0, 5.0], "area_angstrom2": 22.0, "formula": "C72Nb8O8Si16", "electron_barrier_eV": 2.81, "hole_barrier_eV": 2.48, "interface_energy_J_per_m2": -2.8, "k_mesh": [6, 6, 1], "largest_force_eV_per_angstrom": 0.227, "relaxation_settled": true, "thickest_mixed_layer_angstrom": 0.0, "contact_atoms": 24, "contact_atoms_over_3.6_angstrom_from_the_semiconductors": 18, "structure_from_the_learned_potential": {"lattice_angstrom": [[5.035, 0.0, 0.0], [-2.518, 4.361, 0.0], [-1.229, -0.735, 38.18]], "species": ["Si", "Si", "Nb", "Si", "Nb", "Si", "O", "O", "O", "O", "C", "C", "C", "C", "C", "C", "C", "C", "C", "C", "C", "C", "C", "C", "C", "C", "C", "C", "C", "C", "C", "C", "C", "C", "C", "C", "C", "C", "C", "C", "C", "C", "C", "C", "C", "C", "C", "C", "C", "C", "C", "C", "C", "C", "C", "C", "C", "C", "C", "C", "C", "C", "C", "C", "C", "C", "C", "C", "C", "C", "C", "C", "C", "C", "C", "C", "C", "C", "C", "C", "C", "C", "O", "O", "O", "O", "Si", "Nb", "Si", "Nb", "Si", "Si", "Si", "Nb", "Si", "Si", "Nb", "Si", "Nb", "Si", "Si", "Si", "Nb", "Si"], "cartesian_positions_angstrom": [[3.428, 2.326, -14.88], [0.91, 0.943, -14.758], [0.742, 3.919, -14.604], [2.32, 2.949, -12.824], [-0.358, 1.661, -12.756], [2.464, 0.036, -12.008], [1.108, 0.812, -11.3], [2.43, 2.964, -11.173], [-0.177, 3.014, -11.008], [3.592, 0.833, -11.004], [0.662, 1.067, -9.963], [1.921, 3.25, -9.954], [4.299, 0.416, -9.884], [0.53, 2.607, -9.881], [1.245, 0.745, -8.528], [2.494, 2.926, -8.523], [3.818, 0.711, -8.448], [0.035, 2.892, -8.444], [-1.26, 3.641, -8.069], [2.523, 1.459, -8.068], [1.267, 3.635, -7.874], [0.008, 1.455, -7.88], [-1.26, 3.63, -6.453], [2.516, 1.447, -6.452], [1.265, 3.627, -6.384], [0.008, 1.445, -6.388], [-1.261, 2.177, -5.922], [2.514, -0.005, -5.92], [0.009, -0.008, -5.888], [1.267, 2.172, -5.893], [2.516, 0.0, -4.374], [3.775, 2.178, -4.371], [-2.506, 4.358, -4.354], [1.268, 2.179, -4.362], [1.268, 0.729, -3.85], [0.004, 2.904, -3.86], [3.78, 0.721, -3.856], [2.522, 2.904, -3.852], [1.259, 0.727, -2.313], [0.0, 2.907, -2.313], [3.777, 0.727, -2.313], [2.518, 2.907, -2.313], [2.518, 1.454, -1.799], [1.259, 3.634, -1.799], [0.0, 1.454, -1.799], [-1.259, 3.634, -1.799], [2.518, 1.454, -0.257], [1.259, 3.634, -0.257], [0.0, 1.454, -0.257], [-1.259, 3.634, -0.257], [-1.259, 2.18, 0.257], [-2.518, 4.361, 0.257], [1.259, 2.18, 0.257], [0.0, 4.361, 0.257], [-1.259, 2.18, 1.799], [-2.518, 4.361, 1.799], [1.259, 2.18, 1.799], [0.0, 4.361, 1.799], [0.0, 2.907, 2.313], [1.259, 0.727, 2.313], [2.518, 2.907, 2.313], [3.777, 0.727, 2.313], [-0.002, 2.91, 3.85], [1.263, 0.716, 3.86], [2.523, 2.902, 3.86], [3.773, 0.729, 3.85], [1.264, 3.631, 4.341], [0.005, 1.451, 4.34], [-1.264, 3.63, 4.402], [2.512, 1.453, 4.391], [1.263, 3.631, 5.838], [0.008, 1.446, 5.837], [-1.255, 3.631, 6.008], [2.52, 1.452, 5.996], [4.997, 0.019, 6.428], [-1.225, 2.159, 6.437], [0.031, 4.344, 6.439], [1.225, 2.2, 6.431], [-0.735, 1.87, 7.853], [0.53, 4.052, 7.85], [4.434, 0.344, 7.892], [0.662, 2.519, 7.908], [2.349, 0.09, 8.982], [3.606, 2.266, 8.989], [4.958, 0.035, 9.106], [1.129, 2.258, 9.243], [2.454, 1.471, 9.976], [-0.339, 3.088, 10.716], [-0.086, 0.184, 10.766], [3.281, 0.988, 12.569], [0.905, 2.333, 12.724], [-1.566, 3.824, 12.836], [2.078, 0.298, 14.867], [2.084, 3.146, 14.87], [-0.372, 1.642, 14.813], [2.025, 1.655, 17.014], [-0.427, 3.138, 16.989], [4.681, 0.289, 17.0], [3.35, 0.961, 19.15], [0.818, 2.323, 19.14], [-1.692, 3.941, 19.127], [2.029, 0.209, 21.266], [2.079, 3.138, 21.271], [-0.358, 1.658, 21.329]]}, "structure_relaxed_in_r2scan": {"lattice_angstrom": [[5.035, 0.0, 0.0], [-2.518, 4.361, 0.0], [-1.206, -0.626, 38.283]], "species": ["Si", "Si", "Nb", "Si", "Nb", "Si", "O", "O", "O", "O", "C", "C", "C", "C", "C", "C", "C", "C", "C", "C", "C", "C", "C", "C", "C", "C", "C", "C", "C", "C", "C", "C", "C", "C", "C", "C", "C", "C", "C", "C", "C", "C", "C", "C", "C", "C", "C", "C", "C", "C", "C", "C", "C", "C", "C", "C", "C", "C", "C", "C", "C", "C", "C", "C", "C", "C", "C", "C", "C", "C", "C", "C", "C", "C", "C", "C", "C", "C", "C", "C", "C", "C", "O", "O", "O", "O", "Si", "Nb", "Si", "Nb", "Si", "Si", "Si", "Nb", "Si", "Si", "Nb", "Si", "Nb", "Si", "Si", "Si", "Nb", "Si"], "cartesian_positions_angstrom": [[3.34, 2.193, -14.905], [0.986, 0.971, -14.783], [0.793, 3.82, -14.661], [2.448, 3.082, -12.827], [-0.396, 1.671, -12.748], [2.454, 0.037, -12.056], [1.119, 0.814, -11.293], [2.45, 2.946, -11.156], [-0.17, 3.023, -11.015], [3.576, 0.823, -10.996], [0.66, 1.074, -9.978], [1.917, 3.255, -9.959], [4.296, 0.417, -9.894], [0.526, 2.613, -9.896], [1.233, 0.742, -8.537], [2.481, 2.926, -8.521], [3.811, 0.711, -8.453], [0.03, 2.888, -8.455], [-1.265, 3.636, -8.069], [2.512, 1.456, -8.067], [1.253, 3.637, -7.878], [0.0, 1.456, -7.884], [-1.26, 3.636, -6.456], [2.518, 1.454, -6.457], [1.261, 3.634, -6.392], [0.003, 1.451, -6.39], [-1.263, 2.183, -5.926], [2.515, 0.003, -5.923], [0.005, -0.004, -5.897], [1.265, 2.178, -5.899], [2.515, 0.002, -4.375], [3.773, 2.184, -4.374], [-2.515, 4.358, -4.362], [1.263, 2.176, -4.363], [1.26, 0.725, -3.854], [0.003, 2.908, -3.857], [3.776, 0.727, -3.856], [2.516, 2.907, -3.85], [1.259, 0.727, -2.313], [0.0, 2.907, -2.313], [3.777, 0.727, -2.313], [2.518, 2.907, -2.313], [2.518, 1.454, -1.799], [1.259, 3.634, -1.799], [0.0, 1.454, -1.799], [-1.259, 3.634, -1.799], [2.518, 1.454, -0.257], [1.259, 3.634, -0.257], [0.0, 1.454, -0.257], [-1.259, 3.634, -0.257], [-1.259, 2.18, 0.257], [-2.518, 4.361, 0.257], [1.259, 2.18, 0.257], [0.0, 4.361, 0.257], [-1.259, 2.18, 1.799], [-2.518, 4.361, 1.799], [1.259, 2.18, 1.799], [0.0, 4.361, 1.799], [0.0, 2.907, 2.313], [1.259, 0.727, 2.313], [2.518, 2.907, 2.313], [3.777, 0.727, 2.313], [-0.007, 2.909, 3.849], [1.261, 0.724, 3.86], [2.52, 2.908, 3.86], [3.772, 0.729, 3.852], [1.258, 3.63, 4.341], [0.004, 1.454, 4.343], [-1.264, 3.637, 4.395], [2.511, 1.458, 4.397], [1.266, 3.627, 5.839], [0.005, 1.449, 5.842], [-1.263, 3.635, 5.991], [2.518, 1.453, 5.998], [5.0, 0.019, 6.429], [-1.232, 2.169, 6.436], [0.026, 4.341, 6.43], [1.226, 2.196, 6.442], [-0.749, 1.876, 7.855], [0.516, 4.073, 7.85], [4.425, 0.349, 7.894], [0.652, 2.531, 7.918], [2.334, 0.126, 8.958], [3.588, 2.266, 8.976], [4.968, 0.036, 9.084], [1.108, 2.26, 9.233], [2.439, 1.496, 10.008], [-0.389, 3.14, 10.7], [-0.187, -0.018, 10.76], [3.38, 1.034, 12.609], [0.906, 2.292, 12.735], [-1.497, 4.003, 12.851], [2.216, 0.295, 14.914], [2.179, 3.156, 14.885], [-0.326, 1.71, 14.847], [2.085, 1.682, 17.044], [-0.33, 3.159, 17.05], [4.794, 0.308, 17.014], [3.448, 0.981, 19.181], [0.925, 2.329, 19.218], [-1.619, 3.988, 19.188], [2.165, 0.206, 21.316], [2.187, 3.172, 21.348], [-0.332, 1.7, 21.386]]}}], "run_times": ["structure search with the learned potential PET-MAD (104 atoms): 712 s on 16 vCPUs (AMD EPYC).", "r²SCAN relaxation in our DFT code (104 atoms): 374 s on 16 vCPUs (Intel Xeon).", "r²SCAN single point in our DFT code (104 atoms): 141 s on 16 vCPUs (AMD EPYC)."]}